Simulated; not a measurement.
{"formula": "LiCu(SO4)(OH)", "space_group": "P2_1/m", "property": "refractive index and optical absorption", "method": {"name": "r²SCAN by independent particles, moved to HSE06's gap, without excitons, local fields, phonons or spin–orbit coupling", "program": "dft", "known_error": "We have no test on magnets, and in our tests on 54 other crystals with direct gaps over 1.2 eV, it missed the refractive index measured below the gap by 3% on average."}, "notes": ["The onsets share the error of HSE06's gap. In our tests on nine magnetic oxides of copper, HSE06's gap was always wider than the measured one, by 1.4 eV on average.", "Coordinates of k are in the reciprocal axes of the conventional cell.", "The remaining notes are on the crystal's structure and ground state.", "r²SCAN can choose the wrong magnetic order, or give one to a crystal that really has none."], "caution": "Some of these results are doubtful; see the notes after them.", "values": {"refractive_index_at_long_wavelengths": 1.6, "electronic_permittivity": 2.56, "refractive_index_at_589_nm": 1.62, "refractive_index_at_589_nm_by_polarisation": {"at 42° from c": 1.56, "at 37° from a": 1.63, "along b": 1.65}, "birefringence_at_long_wavelengths": 0.081, "birefringence_at_589_nm": 0.091, "abbe_number": 51, "onset_of_direct_absorption_at_1_per_μm_eV": 4.51, "onset_above_band_gap_eV": 0.4, "onset_of_direct_absorption_at_10_per_μm_eV": 5.21, "direct_absorption_at_589_nm_per_μm": 0, "efficiency_of_an_ideal_solar_cell_0.5_μm_thick_by_direct_absorption_percent": 0.0}, "structure": {"cell": {"a": 4.62, "b": 5.685, "c": 7.64, "beta": 95.08}, "sites": [["Li", "2e", 0.218, 0.25, 0.3414], ["Cu", "2a", 0, 0, 0], ["H", "2e", 0.6955, 0.25, 0.1694], ["S", "2e", 0.4228, 0.25, 0.7431], ["O", "2e", 0.2191, 0.25, 0.5871], ["O", "2e", 0.2503, 0.25, 0.9069], ["O", "2e", 0.8993, 0.25, 0.1491], ["O", "4f", 0.3978, 0.5361, 0.2418]], "relaxed_in": "r²SCAN", "starting_structure": "a calculated one from the Alexandria database"}, "ground_state": {"method": "r²SCAN", "program": "dft", "energy_above_hull_meV_per_atom": 15, "magnetic_order": "ferromagnetic", "kind_of_order_is_decided_in_this_method": false}, "notes_on_the_results": {"notes": ["Every transition is moved up by 2.65 eV, which makes the least direct gap 4.29 eV, as in HSE06. The band gap in HSE06 is 4.10 eV, and without a phonon or the flip of a spin nothing is absorbed between the two.", "The transition across r²SCAN's least direct gap, at the zone-boundary point k = (0.5, 0, −0.5), is forbidden or nearly so: its Kane energy 2|p|²/m is under 0.01 eV. No transition at that point up to 3.0 eV higher has a mean Kane energy of 1 eV.", "Some polarisation reaches 1 per μm at 4.35 eV, but from 4.69 to 4.97 eV none does, and only at 5.56 eV do they all. The first polarisation lies at 31° from c and the last at 42° from c, 73° apart. In between, the strongest absorption falls back to 0.04 per μm, at 4.92 eV.", "Up to 11 eV, the mean ε₂, smoothed by 0.1 eV, has peaks of 1.1 at 6.0 eV, 1.2 at 7.3 eV and 0.68 at 8.6 eV.", "The shift exceeds the gap that it corrects, so the strength of the absorption near the edge is uncertain. Where that absorption is strong, the index is uncertain too, even at long wavelengths. In a magnet one shift for all transitions is crude, and those within an ion's own shell, which colour many such crystals, are missing.", "A weaker band lies below the main absorption, and the onset at 1 per μm may be either's.", "The remaining notes are on the crystal's structure and ground state.", "The magnetic order is undecided, since the lowest states are too close to rank with confidence.", "Without a U, the gap in r²SCAN of a compound with moments on an open d shell can be several times too narrow."]}, "run_times": {"this_property": ["HSE06 single point with band energies (18 atoms, 36 k-points, bands at 9 k-points, spin-polarised): 39 s on 16 vCPUs (Intel Xeon).", "r²SCAN single point with independent-particle optics (18 atoms, 240 k-points, 107 bands, k·p interpolation between the k-points, spin-polarised): 25 s on 16 vCPUs (AMD EPYC).", "r²SCAN single point with independent-particle optics (18 atoms, 240 k-points, 1 k-point for the optics, 25 empty bands, spin-polarised): 59 s on 16 vCPUs (Intel Xeon).", "Together these used 33 vCPU-minutes."]}}